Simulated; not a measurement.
{"formula": "Ag2ZnSiO4", "space_group": "Pc", "property": "elastic stiffness", "method": {"name": "r²SCAN, from the stresses under strains of about 1% with the atoms relaxed, at 0 K", "program": "dft", "known_error": "In our tests of r²SCAN on semiconductors and insulators without moments, the bulk modulus was typically 6% from the measured one (167 crystals), and the shear modulus 4%, mostly too high (57)."}, "notes": ["The constants are the independent ones, in Voigt's notation, with x along a and y in the plane of a and b.", "The first three moduli are a polycrystal's, as Hill's means of Reuss's and Voigt's bounds, and they give the sound speeds and the Debye temperature. The hydrostatic bulk modulus is a single crystal's, in the limit of zero pressure. The minimum conductivity is Cahill's estimate of what vibrations alone would carry in the same solid fully disordered, at high temperature, and isn't the crystal's.", "An elastically stable crystal can still have unstable vibrations.", "The remaining notes are on the crystal's structure and ground state.", "r²SCAN puts Cu's and Ag's filled d levels too high, so such a compound's gap is typically 0.8 to 1.5 eV too narrow, and can close."], "structure": {"cell": {"a": 5.468, "b": 5.454, "c": 8.779, "beta": 127.53}, "sites": [["Ag", "2a", 0, 0.1992, 0], ["Ag", "2a", 0.2194, 0.2986, 0.7348], ["Zn", "2a", 0.4805, 0.1912, 0.4919], ["Si", "2a", 0.7337, 0.3117, 0.2436], ["O", "2a", 0.0643, 0.2892, 0.2812], ["O", "2a", 0.4735, 0.154, 0.0509], ["O", "2a", 0.6248, 0.4012, 0.7109], ["O", "2a", 0.7683, 0.2069, 0.4305]], "relaxed_in": "r²SCAN", "starting_structure": "a measured one from the Crystallography Open Database"}, "values": {"bulk_modulus_GPa": 113, "shear_modulus_GPa": 18.4, "young_modulus_GPa": 52.4, "poisson_ratio": 0.42, "elastically_stable": true, "elastic_constants_GPa": {"C11": 149, "C12": 99.7, "C13": 111, "C22": 117, "C23": 94.9, "C33": 170, "C44": 15.6, "C55": 21.3, "C66": 15.1, "C15": 6.1, "C25": 0.6, "C35": 7.8, "C46": -1.4}, "density_g_per_cm3": 5.97, "hydrostatic_bulk_modulus_GPa": 110, "bulk_modulus_bounds_GPa": [110, 116], "shear_modulus_bounds_GPa": [17.7, 19.1], "universal_anisotropy_index": 0.44, "bulk_over_shear_modulus": 6.16, "young_moduli_along_x_y_z_GPa": [53.5, 45.0, 77.4], "linear_compressibilities_along_x_y_z_per_TPa": [1.69, 5.79, 1.6], "longitudinal_sound_speed_km_per_s": 4.8, "transverse_sound_speed_km_per_s": 1.76, "mean_sound_speed_km_per_s": 1.99, "debye_temperature_K": 253, "minimum_lattice_thermal_conductivity_W_per_m_K": 0.84}, "ground_state": {"method": "r²SCAN", "program": "dft", "energy_above_hull_meV_per_atom": 15, "magnetic_order": "none"}, "run_times": {"this_property": ["r²SCAN relaxation in a fixed cell for the elastic constants, 9 runs (16 atoms, 96 k-points): from 21 s (1 step) to 2.1 min (7 steps) on 16 vCPUs, summing to 7.8 min."]}}